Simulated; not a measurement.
{"formula": "AgZn6Ga", "space_group": "R-3", "property": "Bader charges", "method": {"name": "r²SCAN, with Bader's analysis of the density", "program": "our DFT code", "known_error": "In our tests on over 100 crystals, our DFT code's and VASP's mean charges of an element differed by 0.01 e in the median, and by about 0.3 e at most, in perchlorates, where our DFT code's match a calculation with all the electrons."}, "notes": ["A Bader charge is not an oxidation state: in a salt it's usually smaller, and in an alloy it also counts how the atoms share the space.", "Our own script averages the atoms' charges, and gives any maximum of the density on a bond between two like atoms of a non-metal or metalloid to those atoms.", "Electrons between the atoms, as in an electride, count as an atom's unless the density has a maximum there."], "values": {"mean_charges_e": {"Ag": -0.36, "Zn": 0.08, "Ga": -0.14}, "mean_basin_volumes_Å3": {"Ag": 18.6, "Zn": 14.2, "Ga": 17.2}}, "structure": {"cell": {"a": 7.337, "c": 7.805}, "sites": [["Ag", "3a", 0, 0, 0], ["Zn", "18f", 0.0023, 0.29, 0.2465], ["Ga", "3b", 0, 0, 0.5]], "relaxed_in": "r²SCAN", "starting_structure": "a calculated one from the Alexandria database"}, "ground_state": {"method": "r²SCAN", "program": "our DFT code", "energy_above_hull_meV_per_atom": 55, "magnetic_order": "none"}, "notes_on_the_results": {"notes": ["The remaining notes are on the crystal's structure and ground state.", "The crystal's relaxation began in space group P-1 with 8 atoms in the primitive cell, and ended within 0.03 Å of the higher symmetry of space group R-3."]}, "run_times": {"this_property": ["Our DFT code, r²SCAN single point with Bader charges (8 atoms, 770 k-points): 26 s on 16 vCPUs (AMD EPYC)."]}}